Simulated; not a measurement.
{"formula": "C14H16O", "space_group": "P-1", "property": "electric field gradients and quadrupole couplings", "method": {"name": "r²SCAN+rVV10", "program": "dft", "known_error": "In our tests on 74 crystals, 83 quadrupole couplings of various elements lay typically 10% from the measured ones, and within 25% four times in five, though small ones can be far off."}, "notes": ["The gradients are for atoms at rest. Vzz is the tensor's principal value of largest size. A coupling is the size of eQVzz/h, for the isotope's tabulated quadrupole moment Q (Stone, IAEA, INDC(NDS)-0833, 2021). A site's number counts its element's sites in the structure's order.", "Our tests had no ²H. Where water or a CH₃, NH₃ or NH₄ group turns, a measured coupling is an average, and can be far smaller.", "The remaining notes are on the crystal's structure and ground state.", "In a crystal of molecules, the gap in r²SCAN+rVV10 was typically 35 to 45% narrower than by G₀W₀ in our tests."], "caution": "Some of these results are doubtful; see the notes after them.", "structure": {"cell": {"a": 7.245, "b": 7.995, "c": 9.047, "alpha": 83.52, "beta": 80.81, "gamma": 80.62}, "sites": [["C", "2i", 0.1863, 0.0981, 0.1076], ["C", "2i", 0.1853, 0.8922, 0.3393], ["C", "2i", 0.2234, 0.1207, 0.9381], ["C", "2i", 0.2219, 0.9117, 0.1682], ["C", "2i", 0.2421, 0.3971, 0.1214], ["C", "2i", 0.2397, 0.295, 0.8673], ["C", "2i", 0.246, 0.3257, 0.7112], ["C", "2i", 0.2527, 0.4269, 0.9537], ["C", "2i", 0.2665, 0.184, 0.3471], ["C", "2i", 0.2656, 0.4855, 0.6399], ["C", "2i", 0.274, 0.587, 0.8799], ["C", "2i", 0.2802, 0.6166, 0.7251], ["C", "2i", 0.2977, 0.2109, 0.1757], ["C", "2i", 0.306, 0.9967, 0.4044], ["H", "2i", 0.0347, 0.146, 0.1377], ["H", "2i", 0.0351, 0.9353, 0.3768], ["H", "2i", 0.0961, 0.4391, 0.1725], ["H", "2i", 0.1193, 0.2355, 0.3883], ["H", "2i", 0.1328, 0.8393, 0.1218], ["H", "2i", 0.2141, 0.7577, 0.38], ["H", "2i", 0.2339, 0.2212, 0.6487], ["H", "2i", 0.2805, 0.9827, 0.5274], ["H", "2i", 0.2695, 0.5084, 0.5191], ["H", "2i", 0.2854, 0.6908, 0.9437], ["H", "2i", 0.2954, 0.743, 0.6717], ["H", "2i", 0.3302, 0.4772, 0.1604], ["H", "2i", 0.3568, 0.2581, 0.391], ["H", "2i", 0.3691, 0.8588, 0.1296], ["H", "2i", 0.4488, 0.1725, 0.137], ["H", "2i", 0.4557, 0.9488, 0.3706], ["O", "2i", 0.2397, 0.0009, 0.8612]], "relaxed_in": "r²SCAN+rVV10", "starting_structure": "a measured one from the Crystallography Open Database"}, "values": {"sites": {"C1": {"Vzz_1e21_V_per_m2": -0.38, "asymmetry": 0.99}, "C2": {"Vzz_1e21_V_per_m2": -0.3, "asymmetry": 0.35}, "C3": {"Vzz_1e21_V_per_m2": 5.15, "asymmetry": 0.22}, "C4": {"Vzz_1e21_V_per_m2": -0.47, "asymmetry": 0.94}, "C5": {"Vzz_1e21_V_per_m2": 0.59, "asymmetry": 0.95}, "C6": {"Vzz_1e21_V_per_m2": 2.27, "asymmetry": 0.31}, "C7": {"Vzz_1e21_V_per_m2": 3.5, "asymmetry": 0.09}, "C8": {"Vzz_1e21_V_per_m2": 3.53, "asymmetry": 0.18}, "C9": {"Vzz_1e21_V_per_m2": -0.3, "asymmetry": 0.82}, "C10": {"Vzz_1e21_V_per_m2": 2.84, "asymmetry": 0.16}, "C11": {"Vzz_1e21_V_per_m2": 2.89, "asymmetry": 0.05}, "C12": {"Vzz_1e21_V_per_m2": 3.5, "asymmetry": 0.09}, "C13": {"Vzz_1e21_V_per_m2": -0.6, "asymmetry": 0.95}, "C14": {"Vzz_1e21_V_per_m2": -0.4, "asymmetry": 0.6}, "H1": {"Vzz_1e21_V_per_m2": 2.55, "asymmetry": 0.02, "isotope": "2H", "quadrupole_coupling_size_MHz": 0.176, "highest_NQR_line_MHz": 0.133}, "H2": {"Vzz_1e21_V_per_m2": 2.71, "asymmetry": 0.01, "isotope": "2H", "quadrupole_coupling_size_MHz": 0.187, "highest_NQR_line_MHz": 0.141}, "H3": {"Vzz_1e21_V_per_m2": 2.65, "asymmetry": 0.03, "isotope": "2H", "quadrupole_coupling_size_MHz": 0.183, "highest_NQR_line_MHz": 0.139}, "H4": {"Vzz_1e21_V_per_m2": 2.66, "asymmetry": 0.02, "isotope": "2H", "quadrupole_coupling_size_MHz": 0.184, "highest_NQR_line_MHz": 0.139}, "H5": {"Vzz_1e21_V_per_m2": 2.8, "asymmetry": 0.01, "isotope": "2H", "quadrupole_coupling_size_MHz": 0.194, "highest_NQR_line_MHz": 0.146}, "H6": {"Vzz_1e21_V_per_m2": 2.79, "asymmetry": 0.02, "isotope": "2H", "quadrupole_coupling_size_MHz": 0.193, "highest_NQR_line_MHz": 0.146}, "H7": {"Vzz_1e21_V_per_m2": 2.88, "asymmetry": 0.03, "isotope": "2H", "quadrupole_coupling_size_MHz": 0.199, "highest_NQR_line_MHz": 0.151}, "H8": {"Vzz_1e21_V_per_m2": 2.73, "asymmetry": 0.03, "isotope": "2H", "quadrupole_coupling_size_MHz": 0.189, "highest_NQR_line_MHz": 0.143}, "H9": {"Vzz_1e21_V_per_m2": 2.9, "asymmetry": 0.07, "isotope": "2H", "quadrupole_coupling_size_MHz": 0.2, "highest_NQR_line_MHz": 0.154}, "H10": {"Vzz_1e21_V_per_m2": 2.83, "asymmetry": 0.05, "isotope": "2H", "quadrupole_coupling_size_MHz": 0.196, "highest_NQR_line_MHz": 0.149}, "H11": {"Vzz_1e21_V_per_m2": 2.87, "asymmetry": 0.04, "isotope": "2H", "quadrupole_coupling_size_MHz": 0.198, "highest_NQR_line_MHz": 0.15}, "H12": {"Vzz_1e21_V_per_m2": 2.71, "asymmetry": 0.04, "isotope": "2H", "quadrupole_coupling_size_MHz": 0.187, "highest_NQR_line_MHz": 0.142}, "H13": {"Vzz_1e21_V_per_m2": 2.74, "asymmetry": 0.02, "isotope": "2H", "quadrupole_coupling_size_MHz": 0.189, "highest_NQR_line_MHz": 0.143}, "H14": {"Vzz_1e21_V_per_m2": 2.71, "asymmetry": 0.02, "isotope": "2H", "quadrupole_coupling_size_MHz": 0.187, "highest_NQR_line_MHz": 0.141}, "H15": {"Vzz_1e21_V_per_m2": 2.59, "asymmetry": 0.01, "isotope": "2H", "quadrupole_coupling_size_MHz": 0.179, "highest_NQR_line_MHz": 0.135}, "H16": {"Vzz_1e21_V_per_m2": 2.7, "asymmetry": 0.01, "isotope": "2H", "quadrupole_coupling_size_MHz": 0.187, "highest_NQR_line_MHz": 0.141}, "O": {"Vzz_1e21_V_per_m2": -17.7, "asymmetry": 0.25, "Vzz_axis": "at 90° to its shortest bond (to C)", "isotope": "17O", "quadrupole_coupling_size_MHz": 11.0, "highest_NQR_line_MHz": 3.25}}}, "ground_state": {"method": "r²SCAN+rVV10", "program": "dft", "energy_above_hull_meV_per_atom": 106, "magnetic_order": "none"}, "notes_on_the_results": {"notes": ["By Löwdin's projections, O's p orbital along the axis of Vzz holds 1.85 electrons, and the two across it 1.44 each on average. These counts move charge from anions to cations, so they compare only between sites with like neighbours, and to about 0.03 electron. In our tests such counts followed large changes of a gradient, but not always those of about 10%.", "Where the asymmetry is near 1, Vzz's sign and axis say little.", "The remaining notes are on the crystal's structure and ground state.", "Its volume ends 7% smaller than in the measured structure from which it began. The calculation leaves out thermal and zero-point expansion."]}, "run_times": {"this_property": ["r²SCAN+rVV10 single point with electric field gradients (62 atoms, 80 k-points): 15 s on 16 vCPUs (AMD EPYC).", "r²SCAN+rVV10 single point (62 atoms, 80 k-points): 32 s on 16 vCPUs (AMD EPYC).", "Together these used 13 vCPU-minutes."]}}